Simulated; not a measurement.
{"formula": "ZrSiO4", "space_group": "I4_1/amd", "property": "a dopant's or impurity's charge states, levels and formation energy", "of": {"defect": "interstitial Mn"}, "series": ["Guests between the atoms in ZrSiO4 (I4_1/amd)", "Mn between the atoms in different crystals"], "results": {"r²SCAN": {"method": {"name": "r²SCAN supercell at one k-point, searched from several starting structures in PBEsol, corrected for its size, and set against HSE06's band edges, with the energies of the states that are stable or nearly so from a larger supercell of 252 atoms", "program": "VASP 6.6.1 for the supercells and the alignment of the band edges, and our DFT code for the host's permittivities, gap in HSE06 and competing phases, with our own scripts for the search, the relaxations and the size correction", "known_error": "As it's run here, against 10 measured levels of interstitials (all in Si or Ge), this method was 0.08 eV off on average, or 7% of the gap (18% at worst), where guessing mid-gap is 27% off. Any that it didn't find in the gap (2) count as at its edge. That passed our mark. The tests of the method as it's run here weren't blind: the calculation, and our rules for which values count, were refined after results on those cases had been seen, though nothing was fitted to them. Formation energies were checked only for 8 interstitial 3d metals in Si, and were 0.43 eV (16%) from measured ones on average, and mostly too low.", "formation_energies": "They are VASP's, all lowered by 0.09 eV, which is our DFT code's difference from it on single points at a charge of +2, each with its own elements. That is because VASP's PAW files here are lighter. At a charge of +4 the shifted energy still lies about 0.18 eV above our DFT code's."}, "values": {"host_band_gap_in_HSE06_eV": 6.45, "stable_charges": [4, 3, 2, 1, 0, -3], "further_charges_may_be_stable": true, "transition_levels": [{"charges": "+4/+3", "above_valence_band_eV": 1.12, "below_conduction_band_eV": 5.33}, {"charges": "+3/+2", "above_valence_band_eV": 2.12, "below_conduction_band_eV": 4.33}, {"charges": "+2/+1", "above_valence_band_eV": 3.96, "below_conduction_band_eV": 2.49}, {"charges": "+1/0", "above_valence_band_eV": 5.14, "below_conduction_band_eV": 1.31}, {"charges": "0/-3", "above_valence_band_eV": 5.92, "below_conduction_band_eV": 0.53}], "formation_energy_with_fermi_level_at_valence_band_top_eV": {"+4": -7.62, "+3": -6.51, "+2": -4.39, "+1": -0.43, "0": 4.71, "-1": 10.72, "-2": 16.68, "-3": 22.48}, "formation_energy_with_fermi_level_in_mid_gap_eV": 2.06, "growth_for_these_energies": {"favours_the_defect": "most", "chemical_potentials_from_elements_at_0_K_eV": {"Mn": -0.07}, "in_equilibrium_with": ["solid Mn₈Si (structure from our own calculations)", "solid Mn₂SiO₄ (structure from our own calculations)", "solid ZrO₂ from the Materials Project"]}, "unpaired_electrons": {"+4": 3, "+3": 4, "+2": 5, "+1": 4, "0": 3, "-3": 0}, "capture_of_a_carrier": {"charge_before": 1, "captures": "hole", "zero_phonon_line_eV": 3.96, "relaxation_energy_eV": 0.84, "mean_phonon_energy_meV": 73, "huang_rhys_factor": 11.6, "classical_barrier_to_nonradiative_capture_eV": 2.88, "emission_peak_if_radiative_eV": 3.12, "emission_width_at_300_K_eV": 0.62}}, "bader_charges": {"method": "Bader's partition of r²SCAN's density in our DFT code, on VASP's structures and spins, in units of e. They are usually much smaller than formal charges.", "by_the_cell's_charge": {"+4": {"guest": 1.93, "nearest_neighbours": [{"element": "O", "count": 6, "mean_charge": -1.39, "in_the_perfect_crystal": -1.52}]}, "+3": {"guest": 1.74, "nearest_neighbours": [{"element": "O", "count": 6, "mean_charge": -1.47, "in_the_perfect_crystal": -1.52}]}, "+2": {"guest": 1.45, "nearest_neighbours": [{"element": "O", "count": 6, "mean_charge": -1.53, "in_the_perfect_crystal": -1.52}]}, "+1": {"guest": 1.14, "nearest_neighbours": [{"element": "O", "count": 6, "mean_charge": -1.54, "in_the_perfect_crystal": -1.52}]}, "0": {"guest": 0.96, "nearest_neighbours": [{"element": "O", "count": 5, "mean_charge": -1.54, "in_the_perfect_crystal": -1.52}]}, "−3": {"guest": -0.12, "nearest_neighbours": [{"element": "Si", "count": 2, "mean_charge": 2.64, "in_the_perfect_crystal": 3.32}, {"element": "O", "count": 4, "mean_charge": -1.46, "in_the_perfect_crystal": -1.52}]}}}, "second_code": {"method": "Our DFT code repeated the stable states in r²SCAN as single points on VASP's structures and spins, with its own PAW files and its own energies of the elements. It then searched each for a lower electronic state, with the spin free and the atoms held. The structures, the band edges, any change in a larger supercell and any hydrogen-like estimate are taken from the first calculation, so those aren't checked.", "levels_above_valence_band": {"(+4/+3)": {"VASP_eV": 1.12, "dft_eV": 1.2, "difference_as_percent_of_the_gap": 1.3}, "(+3/+2)": {"VASP_eV": 2.12, "dft_eV": 2.21, "difference_as_percent_of_the_gap": 1.5}, "(+2/+1)": {"VASP_eV": 3.96, "dft_eV": 3.97, "difference_as_percent_of_the_gap": 0.1}, "(+1/0)": {"VASP_eV": 5.14, "dft_eV": 5.13, "difference_as_percent_of_the_gap": -0.1}, "(0/−3)": {"VASP_eV": 5.92, "dft_eV": 5.94, "difference_as_percent_of_the_gap": 0.3}}, "formation_energy_from_the_elements_in_mid_gap": {"VASP_eV": 2.09, "dft_eV": 2.0, "difference_as_percent": -4.5}, "search_by_charge": {"+4": "It found no state more than 0.05 eV lower.", "+3": "It found no state more than 0.05 eV lower.", "+2": "It found no state more than 0.05 eV lower.", "+1": "It found no state more than 0.05 eV lower.", "0": "It found no state more than 0.05 eV lower.", "−3": "It found no state more than 0.05 eV lower."}}}, "HSE06": {"method": {"name": "HSE06 supercell at one k-point, with the atoms relaxed from where r²SCAN left them after a search in PBEsol, and also from where the other hybrid did, and corrected for its size, with r²SCAN's changes of energy in a larger supercell of 252 atoms", "program": "Our DFT code, after the semilocal runs in VASP 6.6.1, with our own scripts for the search, the relaxations and the size correction", "known_error": "As it's run here, against 9 measured levels of interstitials (all in Si or Ge), this method was 0.13 eV off on average, or 12% of the gap (28% at worst), where guessing mid-gap is 26% off. Any that it didn't find in the gap (2) count as at its edge. That missed our pass mark, since it lacked over a fifth of the levels. It gave no value for 1 more. The tests of the method as it's run here weren't blind: the calculation, and our rules for which values count, were refined after results on those cases had been seen, though nothing was fitted to them."}, "values": {"host_band_gap_eV": 6.46, "stable_charges": [4, 3, 2, 1, 0, -3], "transition_levels": [{"charges": "+4/+3", "above_valence_band_eV": 0.73, "below_conduction_band_eV": 5.73}, {"charges": "+3/+2", "above_valence_band_eV": 1.9, "below_conduction_band_eV": 4.56}, {"charges": "+2/+1", "above_valence_band_eV": 4.18, "below_conduction_band_eV": 2.27}, {"charges": "+1/0", "above_valence_band_eV": 5.25, "below_conduction_band_eV": 1.21}, {"charges": "0/-3", "above_valence_band_eV": 6.29, "below_conduction_band_eV": 0.17}], "capture_of_a_carrier": {"charge_before": 1, "captures": "hole", "zero_phonon_line_eV": 4.18, "relaxation_energy_eV": 0.93, "mean_phonon_energy_meV": 73, "huang_rhys_factor": 12.7, "classical_barrier_to_nonradiative_capture_eV": 2.83, "emission_peak_if_radiative_eV": 3.25, "emission_width_at_300_K_eV": 0.65}}}, "DD-RSH-CAM": {"method": {"name": "DD-RSH-CAM supercell at one k-point, with the atoms relaxed from where r²SCAN left them after a search in PBEsol, and also from where the other hybrid did, and corrected for its size, with r²SCAN's changes of energy in a larger supercell of 252 atoms", "program": "Our DFT code, after the semilocal runs in VASP 6.6.1, with our own scripts for the search, the relaxations and the size correction", "known_error": "As it's run here, against 9 measured levels of interstitials (all in Si or Ge), this method was 0.23 eV off on average, or 20% of the gap (54% at worst), and mostly too high, where guessing mid-gap is 26% off. Any that it didn't find in the gap (2) count as at its edge. That missed our pass mark, since it lacked over a fifth of the levels. It gave no value for 1 more. The tests of the method as it's run here weren't blind: the calculation, and our rules for which values count, were refined after results on those cases had been seen, though nothing was fitted to them."}, "values": {"host_band_gap_eV": 8.0, "stable_charges": [4, 3, 2, 1, 0, -1], "transition_levels": [{"charges": "+4/+3", "above_valence_band_eV": 1.04, "below_conduction_band_eV": 6.96}, {"charges": "+3/+2", "above_valence_band_eV": 2.43, "below_conduction_band_eV": 5.56}, {"charges": "+2/+1", "above_valence_band_eV": 5.7, "below_conduction_band_eV": 2.29}, {"charges": "+1/0", "above_valence_band_eV": 6.09, "below_conduction_band_eV": 1.91}, {"charges": "0/-1", "above_valence_band_eV": 7.93, "below_conduction_band_eV": 0.07}]}}}, "formation_energy_from_the_elements_in_mid_gap": {"about": "The guest comes from its element at 0 K, and any atom that it replaces returns to its own, so no compound limits their chemical potentials. The Fermi level is in the middle of HSE06's gap, and each method has its own lowest charge there. The elements have r²SCAN's structures and magnetic orders in each method, but for weak moments and moves worth under 0.05 eV, and any change that r²SCAN found in a larger supercell is added in each. Unless it's noted otherwise, the r²SCAN and rev-vdW-DF2 values are VASP's, shifted by our DFT code's difference from it on single points in r²SCAN. The HSE06 value comes from the same code and supercells as its levels, with no dispersion forces. The rev-vdW-DF2 value comes from single points in VASP on r²SCAN's structures and spins, at each charge within 0.5 eV of the lowest in r²SCAN. HSE06's and rev-vdW-DF2's formation energies haven't been checked against measurements. HSE06's value rests on elemental Mn, and a hybrid is poorly suited to a magnetic metal.", "r²SCAN": {"program": "VASP, shifted towards our DFT code", "charge": 2, "energy_eV": 2.0}, "HSE06": {"program": "our DFT code", "charge": 2, "energy_eV": 1.41, "by_charge_with_fermi_level_at_valence_band_top_eV": {"+4": -7.67, "+3": -6.95, "+2": -5.05, "+1": -0.87, "0": 4.38, "−3": 23.25}}, "rev-vdW-DF2": {"program": "VASP, shifted towards our DFT code", "charge": 2, "energy_eV": 2.94}, "agreement": {"on_the_sign": "they agree", "spread_eV": 1.53, "spread_as_percent_of_the_mean_size": 72}}, "explaining_quantities": {"about": "These are for the first supercell, and the charges that came out stable, except those whose energy is only an estimate. Each functional relaxes from the last one's structure, and stops once it's predicted to gain under 8 meV more (16 in r²SCAN, after its first step), so distances may be a few hundredths of an Å off its own minimum, or still the last one's. One k-point can split bonds that should be equal, by as much as 6% for a soft centre in a narrow gap, and so a splitting of that size doesn't show a real distortion. A guest's move off its site may be false too. Orbitals are Kohn–Sham ones at the supercell's one k-point, which misses the band edges, and count from that functional's own valence-band top with no correction for the cell's charge, so they aren't transition levels. The nearest atoms needn't all be bonded.", "host_band_edges_on_r²SCAN's_structure_with_the_mean_potentials_aligned": {"r²SCAN": {"valence_band_top_eV": 0.0, "conduction_band_bottom_eV": 5.23}, "HSE06": {"valence_band_top_eV": -0.82, "conduction_band_bottom_eV": 5.63}}, "host_static_permittivity_in_r²SCAN_principal_values": [11.9, 12.6, 12.6], "r²SCAN": {"moments_and_shares": "within VASP's atomic spheres", "by_charge": {"+4": {"nearest_atoms_Å": {"O": [1.86, 1.86, 1.9, 1.9, 1.92, 1.92]}, "largest_move_of_a_host_atom_Å": 0.52, "the_cell's_moment_μB": 3, "moment_on_the_guest_μB": 2.73, "highest_filled_orbital": {"eV": -0.14, "percent_on_the_guest": 0}, "lowest_empty_orbital": {"eV": 1.7, "percent_on_the_guest": 80}}, "+3": {"nearest_atoms_Å": {"O": [1.85, 1.87, 1.96, 2.02, 2.12, 2.17]}, "largest_move_of_a_host_atom_Å": 0.4, "the_cell's_moment_μB": 4, "moment_on_the_guest_μB": 3.6, "highest_filled_orbital": {"eV": 0.89, "percent_on_the_guest": 61}, "lowest_empty_orbital": {"eV": 2.37, "percent_on_the_guest": 65}}, "+2": {"nearest_atoms_Å": {"O": [1.97, 1.97, 2.1, 2.1, 2.25, 2.25]}, "largest_move_of_a_host_atom_Å": 0.26, "the_cell's_moment_μB": 5, "moment_on_the_guest_μB": 4.36, "highest_filled_orbital": {"eV": 1.97, "percent_on_the_guest": 68}, "lowest_empty_orbital": {"eV": 3.82, "percent_on_the_guest": 49}}, "+1": {"nearest_atoms_Å": {"O": [2.01, 2.0, 2.12, 2.12, 2.34, 2.34]}, "largest_move_of_a_host_atom_Å": 0.28, "the_cell's_moment_μB": 4, "moment_on_the_guest_μB": 3.85, "highest_filled_orbital": {"eV": 3.34, "percent_on_the_guest": 50}, "lowest_empty_orbital": {"eV": 4.56, "percent_on_the_guest": 33}}, "0": {"nearest_atoms_Å": {"O": [2.04, 2.05, 2.08, 2.14, 2.39, 2.53], "Zr": [2.52, 2.55]}, "largest_move_of_a_host_atom_Å": 0.3, "the_cell's_moment_μB": 3, "moment_on_the_guest_μB": 3.53, "highest_filled_orbital": {"eV": 4.32, "percent_on_the_guest": 37}, "lowest_empty_orbital": {"eV": 5.15, "percent_on_the_guest": 2}}, "-3": {"nearest_atoms_Å": {"O": [2.0, 2.0, 2.17, 2.17], "Si": [2.21, 2.21]}, "largest_move_of_a_host_atom_Å": 0.75, "the_cell's_moment_μB": 0, "highest_filled_orbital": {"eV": 3.72, "percent_on_the_guest": 77}, "lowest_empty_orbital": {"eV": 5.27, "percent_on_the_guest": 1}}}}, "HSE06": {"moments_and_shares": "Hirshfeld's and Voronoi's, in our DFT code", "by_charge": {"+4": {"nearest_atoms_Å": {"O": [1.84, 1.84, 1.88, 1.88, 1.91, 1.91]}, "largest_move_of_a_host_atom_Å": 0.55, "the_cell's_moment_μB": 3, "moment_on_the_guest_μB": 2.72, "highest_filled_orbital": {"eV": -0.13, "percent_on_the_guest": 0}, "lowest_empty_orbital": {"eV": 3.18, "percent_on_the_guest": 55}}, "+3": {"nearest_atoms_Å": {"O": [1.83, 1.85, 1.96, 2.02, 2.11, 2.16]}, "largest_move_of_a_host_atom_Å": 0.42, "the_cell's_moment_μB": 4, "moment_on_the_guest_μB": 3.53, "highest_filled_orbital": {"eV": 0.37, "percent_on_the_guest": 39}, "lowest_empty_orbital": {"eV": 3.93, "percent_on_the_guest": 59}}, "+2": {"nearest_atoms_Å": {"O": [1.97, 1.97, 2.1, 2.1, 2.25, 2.25]}, "largest_move_of_a_host_atom_Å": 0.26, "the_cell's_moment_μB": 5, "moment_on_the_guest_μB": 4.32, "highest_filled_orbital": {"eV": 1.58, "percent_on_the_guest": 53}, "lowest_empty_orbital": {"eV": 5.24, "percent_on_the_guest": 30}}, "+1": {"nearest_atoms_Å": {"O": [2.0, 2.0, 2.12, 2.12, 2.34, 2.34]}, "largest_move_of_a_host_atom_Å": 0.27, "the_cell's_moment_μB": 4, "moment_on_the_guest_μB": 3.84, "highest_filled_orbital": {"eV": 3.89, "percent_on_the_guest": 42}, "lowest_empty_orbital": {"eV": 5.83, "percent_on_the_guest": 14}}, "0": {"nearest_atoms_Å": {"O": [2.02, 2.03, 2.07, 2.13, 2.37, 2.5]}, "largest_move_of_a_host_atom_Å": 0.28, "the_cell's_moment_μB": 3, "moment_on_the_guest_μB": 3.75, "highest_filled_orbital": {"eV": 4.94, "percent_on_the_guest": 20}, "lowest_empty_orbital": {"eV": 6.38, "percent_on_the_guest": 1}}, "-3": {"nearest_atoms_Å": {"O": [2.0, 2.0, 2.15, 2.15], "Si": [2.19, 2.2]}, "largest_move_of_a_host_atom_Å": 0.75, "the_cell's_moment_μB": 0, "highest_filled_orbital": {"eV": 3.82, "percent_on_the_guest": 69}, "lowest_empty_orbital": {"eV": 6.49, "percent_on_the_guest": 0}}}}, "DD-RSH-CAM": {"moments_and_shares": "Hirshfeld's and Voronoi's, in our DFT code", "by_charge": {"+4": {"nearest_atoms_Å": {"O": [1.84, 1.84, 1.86, 1.86, 1.91, 1.91]}, "largest_move_of_a_host_atom_Å": 0.56, "the_cell's_moment_μB": 3, "moment_on_the_guest_μB": 2.94, "highest_filled_orbital": {"eV": -0.11, "percent_on_the_guest": 0}, "lowest_empty_orbital": {"eV": 4.76, "percent_on_the_guest": 54}}, "+3": {"nearest_atoms_Å": {"O": [1.83, 1.85, 1.96, 2.02, 2.11, 2.14]}, "largest_move_of_a_host_atom_Å": 0.43, "the_cell's_moment_μB": 4, "moment_on_the_guest_μB": 3.65, "highest_filled_orbital": {"eV": -0.09, "percent_on_the_guest": 2}, "lowest_empty_orbital": {"eV": 5.79, "percent_on_the_guest": 60}}, "+2": {"nearest_atoms_Å": {"O": [1.96, 1.96, 2.11, 2.11, 2.23, 2.23]}, "largest_move_of_a_host_atom_Å": 0.26, "the_cell's_moment_μB": 5, "moment_on_the_guest_μB": 4.44, "highest_filled_orbital": {"eV": 1.02, "percent_on_the_guest": 41}, "lowest_empty_orbital": {"eV": 7.12, "percent_on_the_guest": 15}}, "+1": {"nearest_atoms_Å": {"O": [2.0, 2.0, 2.12, 2.12, 2.32, 2.32]}, "largest_move_of_a_host_atom_Å": 0.27, "the_cell's_moment_μB": 4, "moment_on_the_guest_μB": 4.19, "highest_filled_orbital": {"eV": 5.01, "percent_on_the_guest": 24}, "lowest_empty_orbital": {"eV": 7.1, "percent_on_the_guest": 8}}, "0": {"nearest_atoms_Å": {"O": [2.01, 2.02, 2.08, 2.12, 2.34, 2.44]}, "largest_move_of_a_host_atom_Å": 0.27, "the_cell's_moment_μB": 3, "moment_on_the_guest_μB": 4.17, "highest_filled_orbital": {"eV": 5.34, "percent_on_the_guest": 10}, "lowest_empty_orbital": {"eV": 7.91, "percent_on_the_guest": 1}}, "-1": {"nearest_atoms_Å": {"O": [2.03, 2.03, 2.12, 2.16, 2.34], "Si": [2.42]}, "largest_move_of_a_host_atom_Å": 0.39, "the_cell's_moment_μB": 2, "moment_on_the_guest_μB": 3.9, "highest_filled_orbital": {"eV": 5.51, "percent_on_the_guest": 10}, "lowest_empty_orbital": {"eV": 7.94, "percent_on_the_guest": 2}}}}}, "structure": {"host": {"relaxed_in": "r²SCAN", "relaxed_by": "our DFT code", "origin_choice": 2, "cell": {"a": 6.623, "c": 5.988}, "sites": [["Zr", "4a", 0, 0.75, 0.125], ["Si", "4b", 0, 0.25, 0.375], ["O", "16h", 0, 0.066, 0.1958]], "starting_structure": "a measured one from the Crystallography Open Database"}, "defect_in_r²SCAN": {"supercell_vectors_Å": [[6.623, -6.623, 5.988], [6.623, 6.623, 5.988], [-6.623, -6.623, 5.988]], "the_16_nearest_atoms_from_the_guest_by_charge_Å": {"+4": [["O", -1.82, 0.25, -0.29], ["O", 1.82, 0.25, 0.29], ["O", 0.32, 1.28, -1.36], ["O", -0.32, 1.28, 1.36], ["O", 0.38, -1.51, -1.13], ["O", -0.39, -1.51, 1.13], ["Si", -1.83, 1.6, 0.74], ["Si", 1.83, 1.6, -0.74], ["Zr", -1.87, -1.98, -0.85], ["Zr", 1.87, -1.98, 0.85], ["O", 1.71, -0.59, 2.65], ["O", -1.71, -0.59, -2.65], ["Si", 1.65, -1.72, -2.24], ["Si", -1.66, -1.73, 2.24], ["Zr", 1.77, 1.55, 2.3], ["Zr", -1.77, 1.54, -2.3]], "+3": [["O", 1.82, 0.25, 0.23], ["O", -1.83, 0.22, -0.31], ["O", -0.36, 1.3, 1.42], ["O", 0.39, -1.61, -1.16], ["O", -0.43, -1.75, 1.11], ["O", 0.39, 1.38, -1.63], ["Si", -1.84, 1.56, 0.71], ["Si", 1.8, 1.59, -0.82], ["Zr", 1.82, -2.03, 0.79], ["Zr", -1.84, -2.03, -0.84], ["O", 1.66, -0.64, 2.59], ["Zr", 1.75, 1.5, 2.26], ["O", -1.7, -0.65, -2.67], ["O", 1.79, 2.7, 0.33], ["O", -1.81, 2.69, -0.41], ["Zr", -1.74, 1.49, -2.34]], "+2": [["O", -1.91, 0.36, -0.29], ["O", 1.91, 0.36, 0.29], ["O", -0.43, -1.71, 1.14], ["O", 0.43, -1.7, -1.15], ["O", 0.44, 1.46, -1.66], ["O", -0.44, 1.46, 1.66], ["Si", -1.81, 1.65, 0.76], ["Si", 1.81, 1.65, -0.77], ["Zr", -1.82, -1.93, -0.81], ["Zr", 1.82, -1.93, 0.8], ["O", 1.67, -0.57, 2.62], ["O", -1.67, -0.57, -2.63], ["Zr", 1.72, 1.57, 2.28], ["Zr", -1.72, 1.57, -2.28], ["Si", 1.66, -1.77, -2.24], ["Si", -1.66, -1.77, 2.24]], "+1": [["O", -1.93, 0.46, -0.3], ["O", 1.93, 0.46, 0.3], ["O", 0.43, -1.71, -1.17], ["O", -0.43, -1.71, 1.18], ["O", 0.45, 1.55, -1.7], ["O", -0.45, 1.55, 1.7], ["Si", 1.79, 1.72, -0.76], ["Si", -1.79, 1.72, 0.76], ["Zr", 1.76, -1.79, 0.78], ["Zr", -1.77, -1.79, -0.78], ["O", -1.65, -0.47, -2.64], ["O", 1.65, -0.47, 2.64], ["Si", 1.67, -1.7, -2.25], ["Si", -1.67, -1.7, 2.25], ["Zr", -1.71, 1.65, -2.27], ["Zr", 1.71, 1.65, 2.27]], "0": [["O", 1.95, -0.56, -0.17], ["O", -1.93, -0.58, 0.38], ["O", -0.45, 1.69, -1.12], ["O", 0.48, 1.64, 1.29], ["O", -0.45, -1.68, -1.63], ["Zr", 1.76, 1.68, -0.68], ["O", 0.46, -1.67, 1.84], ["Zr", -1.72, 1.66, 0.88], ["Si", -1.77, -1.82, -0.67], ["Si", 1.77, -1.81, 0.87], ["O", 1.67, 0.36, -2.57], ["Si", -1.69, 1.62, -2.16], ["O", -1.64, 0.36, 2.76], ["Zr", 1.71, -1.73, -2.15], ["Si", 1.7, 1.61, 2.35], ["Zr", -1.68, -1.74, 2.35]], "-3": [["O", -1.95, 0.28, -0.37], ["O", 1.95, 0.28, 0.38], ["O", -0.42, -1.78, 1.17], ["O", 0.43, -1.78, -1.17], ["Si", -1.36, 1.52, 0.84], ["Si", 1.36, 1.52, -0.84], ["Zr", -1.7, -1.79, -0.8], ["Zr", 1.71, -1.79, 0.8], ["Zr", -1.5, 1.47, -2.1], ["Zr", 1.51, 1.48, 2.11], ["O", -0.51, 2.21, 2.13], ["O", 0.51, 2.21, -2.13], ["O", 1.65, 2.76, 0.28], ["O", -1.65, 2.76, -0.27], ["O", 1.66, -0.58, 2.71], ["O", -1.66, -0.58, -2.71]]}}}, "notes": {"on all the methods": ["Charges from +5 to −3 were calculated, in a supercell of 96 atoms whose images lie 11.1 Å apart. There, at one mean-value k-point, away from Γ, VASP relaxed 120 defect structures with PBEsol, and then, with r²SCAN, the best at each charge that the defect held. A relaxation stops, often at its first step in the second functional, once it is predicted to gain under 4 meV more in the first or 8 meV in the second (16 after its first step), and that gain is counted. One that runs out of steps may have up to 50 meV left. The size correction (after Kumagai and Oba) uses a static permittivity of 11.9 to 12.6 by axis. Of the structures in PBEsol, 48 began from random places, at charges of +4, +3, +2, +1, 0, −1, −2 and −3. Where PBEsol left other forms near the best there, the lowest few were relaxed in r²SCAN too. Last, ten in PBEsol began from the best structure of a nearby charge. That stage, with its finds carried to nearby charges, lowered the first supercell's own state by 0.07 eV at 0. Since the first supercell's size can decide between close structures, one more of them, at a charge of +1, was relaxed in r²SCAN in a larger one too. No clearly lower state came of that.", "Only its likeliest places and some random ones were calculated, so a lower one may have been missed.", "A guest that takes a host atom's site, and leaves that atom between the others, can count as this defect too, but the search often misses such forms. The values aren't compared with those of the two as separate defects, which may cost less.", "Only the nearest neighbours are listed, so longer bonds may be left out.", "Every value leaves out spin–orbit coupling, which in r²SCAN hardly changes the host's gap.", "The host was relaxed with its symmetry kept. On a coarser k-mesh that both codes took, VASP's gap with the supercell's PAW files differs from our DFT code's in HSE06 by +0.007 eV (+0.1%), and in DD-RSH-CAM by +0.024 eV (+0.3%).", "DD-RSH-CAM's share of exact exchange comes from the electronic permittivity in r²SCAN, and wasn't made self-consistent. Fitted to the screening in the random-phase approximation on r²SCAN's bands, its inverse range is 1.47 Å⁻¹.", "The search can still miss a lower structure. In 91 settled defects of a random sample, twelve further random starting structures at each charge that they held lowered the least energy at some Fermi level by over 0.1 eV in 11, in r²SCAN's first supercell. The median of those falls was 0.4 eV (17% of the gap), and the largest 1.9 eV. Counting unstable charges too, 27 of 424 states fell by over 0.1 eV. This record's values include no such further random structures.", "At a charge of 0, the stage with random starts replaced the search's earlier state, for a gain of under 0.5 eV. That earlier state didn't go on to any larger supercell or hybrid, where it could be the lower. ", "To scale any error here, 0.1 eV is 1.6% of this crystal's gap in HSE06. The tests and other runs of ours that the methods' notes cite mostly used earlier builds of the programs."], "on r²SCAN": ["Aligned by the mean electrostatic potential, HSE06's valence-band top lies 0.82 eV below r²SCAN's, and its conduction-band bottom 0.40 eV above r²SCAN's, whose gap is 5.23 eV with the supercell's settings. Unless it is said below, a deep level stays put while those edges move, so its depth changes by that edge's shift.", "With r²SCAN, VASP also relaxed the states that are stable or nearly so in a larger supercell, of 252 atoms whose images lie 14.5 Å apart, and corrected them likewise. That changed their energies by +0.08 eV at +4, +0.09 eV at +3, −0.04 eV at +2, −0.04 eV at +1, −0.04 eV at 0, −0.04 eV at −1, +0.01 eV at −2 and −0.03 eV at −3. The results include those changes, while the structures and the relaxation that follows a capture are the first cell's. Any other charge takes the change of the nearest one that was repeated. Counting from the valence-band top, the first cell alone gave (+4/+3) at 1.10 eV; (+3/+2) at 2.25 eV; (+2/+1) at 3.96 eV; (+1/0) at 5.14 eV; (0/−3) at 5.92 eV. A still larger cell might move (+3/+2) by up to as much again, either way.", "The level (0/−3) takes more than one electron at once (negative U), and there the charge −1 lies 0.09 eV higher and −2 lies 0.12 eV higher.", "At a charge of +3, with four unpaired electrons and 93% of the atoms' spin on one Mn, it has 6 O at 1.85 to 2.17 Å. At a charge of +2, with five unpaired electrons and 92% of the atoms' spin on one Mn, it has 6 O at 1.97 to 2.25 Å. At a charge of +4, with three unpaired electrons and 93% of the atoms' spin on one Mn, it has 6 O at 1.86 to 1.92 Å. At a charge of +1, with four unpaired electrons and 88% of the atoms' spin on one Mn, it has 6 O at 2.00 to 2.34 Å. At a charge of 0, with three unpaired electrons and 79% of the atoms' spin on one Mn, it has 5 O at 2.04 to 2.39 Å.", "From its element at 0 K, whatever else that would form, it costs 0.06 eV less.", "At a charge of +1 the defect can capture a hole from the valence-band top, which frees 3.96 eV. The atoms then move, by 1.6 amu^½ Å in mass-weighted distance, and give 0.84 eV to phonons, so the emission peaks at 3.12 eV. Of that relaxation, 0.35 eV is the correction for the cell's size, mostly for the ions' polarisation beyond it. The motion and its forces are only those within the cell. By the forces that set off that motion, the phonons' mean energy is 73 meV, and so the Huang–Rhys factor is 12. That makes the band 0.58 eV wide at half its height in the cold, and 0.62 eV at 300 K. The two states' parabolas cross 2.9 eV up, which is the classical barrier to capture without light. Any error in HSE06's gap passes into these energies. Stiff modes rule the phonons' mean energy, so the Huang–Rhys factor is a lower bound. This isn't the light of a transition within Mn's own d or f shells, which wasn't calculated. The hole is taken from its band's edge, though by this method it first traps itself in this crystal, by 0.32 eV, which would lower the zero-phonon line by as much. In our tests of an earlier version of this method in GaN, emission peaks were 0.15 to 0.9 eV too low, or 4 to 26% of its gap.", "Where Mn has a partly filled d or f shell, its levels are less sure, since r²SCAN misplaces such a shell.", "O₂ is taken as no richer than at 1000 K and 1 bar, and all else is at 0 K. With the Fermi level less than 2.19 eV above the valence-band top its energy is below zero, so it would form until it had pushed the Fermi level back.", "The size correction reaches 3.0 eV in the first supercell, so the energy at a charge of +4 and +3 is less sure. By this method, the last electron at a charge of −3 is bound hardly more deeply, if at all, than one that traps itself in the perfect crystal, which gains 0.57 eV with its self-interaction avoided. So it may belong or pass to the host, and that charge may not be stable. Its structure at a charge of −3 isn't described here, and may differ by bonds that are broken or made. HSE06 often makes so wide a gap too narrow, by a few tenths of an eV or, in the widest, by over 2 eV, so levels may lie further from one edge or both than is given, and one just inside the true gap may be missed. The edges' error also passes into the formation energies of charged states, and of those with a shallow or localised carrier.", "The chemical potentials rest on energies at 0 K in r²SCAN, by our DFT code, of the elements, the host and any competing phases, each relaxed within its symmetry and searched for lower magnetic states in small cells. Those phases were picked from lists of known and predicted crystals by earlier calculations and learned potentials' estimates, so one may have been missed. Unmeasured cells that seem to be only the host with a little of the guest weren't counted.", "The potentials depend on a compound of which our lists have no measured structure. If it isn't really so stable, the defect would usually cost less."], "on HSE06": ["Our DFT code then relaxed the perfect cell and ten of the defect's structures in HSE06, on the same lattice. The perfect cell's atoms moved by up to 0.01 Å, which gained 0.02 eV, and the defect's structures were given the same moves beforehand. The valence-band top and the gap of 6.46 eV are HSE06's by our DFT code for the crystal's own cell, whose atoms were relaxed likewise, but on a k-mesh and with its symmetry kept. That widened the gap by 0.01 eV.", "At each structure's end our DFT code searched for a lower electronic state, with the net spin free. The atoms were held in that search, so it can miss a state that is lower only once they have moved. For the states that count it found none more than 0.03 eV lower.", "At a charge of −2 the defect was also relaxed from the structure and spin that it has in DD-RSH-CAM, which gave no clearly lower state that it holds tightly.", "With r²SCAN, VASP also relaxed the states that are stable or nearly so in a larger supercell, of 252 atoms whose images lie 14.5 Å apart, and corrected them likewise. That changed their energies by +0.08 eV at +4, +0.09 eV at +3, −0.04 eV at +2, −0.04 eV at +1, −0.04 eV at 0, −0.04 eV at −1, +0.01 eV at −2 and −0.03 eV at −3. HSE06 wasn't run in that cell, and its energies at those charges are given the same changes. A still larger cell might move a level by up to as much again, either way. Any other charge takes the change of the nearest one that was repeated.", "As the Fermi level rises through the gap, the defect's charge goes from +4 to +3, then +2, then +1, then 0, then −3. (+4/+3) lies 0.73 eV above the valence-band top and 5.73 eV below the conduction-band bottom. (+3/+2) lies 1.90 eV above the valence-band top and 4.56 eV below the conduction-band bottom. (+2/+1) lies 4.18 eV above the valence-band top and 2.27 eV below the conduction-band bottom. (+1/0) lies 5.25 eV above the valence-band top and 1.21 eV below the conduction-band bottom. (0/−3) lies 6.29 eV above the valence-band top and 0.17 eV below the conduction-band bottom. It takes more than one electron at once (negative U), and there the charge −1 lies 0.22 eV higher and −2 lies 0.22 eV higher.", "Counting from the valence-band top, the study from r²SCAN's energies, in HSE06's gap of 6.45 eV on r²SCAN's structure, has (+4/+3) at 1.12 eV; (+3/+2) at 2.12 eV; (+2/+1) at 3.96 eV; (+1/0) at 5.14 eV; (0/−3) at 5.92 eV.", "At a charge of +3, with four unpaired electrons and 88% of the atoms' spin on one Mn, it has 6 O at 1.83 to 2.16 Å. At a charge of +4, with three unpaired electrons and 91% of the atoms' spin on one Mn, it has 6 O at 1.84 to 1.91 Å. At a charge of +2, with five unpaired electrons and 87% of the atoms' spin on one Mn, it has 6 O at 1.97 to 2.25 Å. At a charge of +1, with four unpaired electrons and 84% of the atoms' spin on one Mn, it has 6 O at 2.00 to 2.34 Å. At a charge of 0, with three unpaired electrons and 74% of the atoms' spin on one Mn, it has 5 O at 2.02 to 2.37 Å.", "The defect's own relaxation in HSE06 gained 0.03 eV at +4, 0.02 eV at +3, 0.01 eV at +2, 0.01 eV at +1, 0.04 eV at 0, 0.03 eV at −1, 0.03 eV at −2 and 0.04 eV at −3.", "At a charge of +1 the defect can capture a hole from the valence-band top, which frees 4.18 eV. The atoms then move, by 1.6 amu^½ Å in mass-weighted distance, and give 0.93 eV to phonons, so the emission peaks at 3.25 eV. Of that relaxation, 0.36 eV is the correction for the cell's size, mostly for the ions' polarisation beyond it. The motion and its forces are only those within the cell. By the forces that set off that motion, the phonons' mean energy is 73 meV, and so the Huang–Rhys factor is 13. That makes the band 0.62 eV wide at half its height in the cold, and 0.65 eV at 300 K. The two states' parabolas cross 2.8 eV up, which is the classical barrier to capture without light. Any error in HSE06's gap passes into these energies. Stiff modes rule the phonons' mean energy, so the Huang–Rhys factor is a lower bound. This isn't the light of a transition within Mn's own d or f shells, which wasn't calculated. This hybrid's light, as it's calculated here, wasn't checked against measurement.", "Where Mn has a partly filled d or f shell, its levels are less sure, since its starting structures and spins come from semilocal functionals, and a hybrid too can misplace such a shell. That near the conduction-band bottom, and at so high a charge, (0/−3) may not lie in the gap at all, given the error of the correction for the cell's size.", "In the study in r²SCAN, the last electron at a charge of −3 is bound hardly more deeply, if at all, than one that traps itself in the perfect crystal, which gains 0.57 eV with its self-interaction avoided. So it may belong or pass to the host, and that charge may not be stable. HSE06 often makes so wide a gap too narrow, by a few tenths of an eV or, in the widest, by over 2 eV, so levels may lie further from one edge or both than is given, and one just inside the true gap may be missed."], "on DD-RSH-CAM": ["Our DFT code then relaxed the perfect cell and ten of the defect's structures in DD-RSH-CAM, on the same lattice. The perfect cell's atoms moved by up to 0.01 Å, which gained 0.13 eV, and the defect's structures were given the same moves beforehand. The valence-band top and the gap of 8.00 eV are DD-RSH-CAM's by our DFT code for the crystal's own cell, whose atoms were relaxed likewise, but on a k-mesh and with its symmetry kept. That narrowed the gap by 0.01 eV. DD-RSH-CAM's share of exact exchange falls from 100% at short range to 26% at long range, which is the inverse of the crystal's electronic permittivity, and is half way between at 0.3 Å. Where a band edge is made of d levels whose shell isn't full, DD-RSH-CAM's gap can be far too wide: by 1 to 3 eV in the monoxides from MnO to NiO (Liu et al., 2020, J. Phys.: Condens. Matter 32, 015502). In our tests it is 0.7 eV too wide in TiO₂, whose shell is empty, and in LiCoO₂, whose cobalt has no moment, it is 6.5 eV where HSE06 gives 4.2.", "At each structure's end our DFT code searched for a lower electronic state, with the net spin free. The atoms were held in that search, so it can miss a state that is lower only once they have moved. For the states that count it found none more than 0.03 eV lower.", "At a charge of −2 the defect was also relaxed from the structure and spin that it has in HSE06, which gave no clearly lower state that it holds tightly.", "With r²SCAN, VASP also relaxed the states that are stable or nearly so in a larger supercell, of 252 atoms whose images lie 14.5 Å apart, and corrected them likewise. That changed their energies by +0.08 eV at +4, +0.09 eV at +3, −0.04 eV at +2, −0.04 eV at +1, −0.04 eV at 0, −0.04 eV at −1, +0.01 eV at −2 and −0.03 eV at −3. DD-RSH-CAM wasn't run in that cell, and its energies at those charges are given the same changes. A still larger cell might move a level by up to as much again, either way. Any other charge takes the change of the nearest one that was repeated.", "Counting from the valence-band top, the study from r²SCAN's energies, in HSE06's gap of 6.4 eV, has (+4/+3) at 1.12 eV; (+3/+2) at 2.12 eV; (+2/+1) at 3.96 eV; (+1/0) at 5.14 eV; (0/−3) at 5.92 eV. That puts (+4/+3) 5.33 eV, (+3/+2) 4.33 eV, (+2/+1) 2.49 eV, (+1/0) 1.31 eV and (0/−3) 0.53 eV below HSE06's conduction-band bottom.", "At a charge of +3, with four unpaired electrons and 91% of the atoms' spin on one Mn, it has 6 O at 1.83 to 2.14 Å. At a charge of +4, with three unpaired electrons and 95% of the atoms' spin on one Mn, it has 6 O at 1.84 to 1.91 Å. At a charge of +2, with five unpaired electrons and 89% of the atoms' spin on one Mn, it has 6 O at 1.96 to 2.23 Å. At a charge of +1, with four unpaired electrons and 82% of the atoms' spin on one Mn, it has 6 O at 2.00 to 2.32 Å. At a charge of 0, with three unpaired electrons and 72% of the atoms' spin on one Mn, it has 6 O at 2.01 to 2.44 Å.", "The defect's own relaxation in DD-RSH-CAM gained 0.11 eV at +4, 0.06 eV at +3, 0.03 eV at +2, 0.07 eV at +1, 0.25 eV at 0, 0.93 eV at −1, 0.96 eV at −2 and 0.16 eV at −3.", "Of that relaxation, 0.31 eV is the correction for the cell's size, mostly for the ions' polarisation beyond it. The motion and its forces are only those within the cell. By the forces that set off that motion, the phonons' mean energy is 83 meV, and so the Huang–Rhys factor is 19. That makes the band 0.85 eV wide at half its height in the cold, and 0.89 eV at 300 K. The two states' parabolas cross 2.5 eV up, which is the classical barrier to capture without light. Any error in DD-RSH-CAM's gap passes into these energies. Stiff modes rule the phonons' mean energy, so the Huang–Rhys factor is a lower bound. This isn't the light of a transition within Mn's own d or f shells, which wasn't calculated. This hybrid's light, as it's calculated here, wasn't checked against measurement.", "Where Mn has a partly filled d or f shell, its levels are less sure, since its starting structures and spins come from semilocal functionals, and a hybrid too can misplace such a shell.", "The level (0/−1) lies so near the conduction-band bottom that the charge −1 may not be stable. In the study in r²SCAN, the last electron at a charge of −1 is bound hardly more deeply, if at all, than one that traps itself in the perfect crystal, which gains 0.57 eV with its self-interaction avoided. So it may belong or pass to the host, and that charge may not be stable."]}, "run_times": ["HSE06 single point, with a search for lower states, in our DFT code, 2 runs (96 to 97 atoms): 607 to 1,209 s each on 8 vCPUs (AMD EPYC, Intel Xeon).", "HSE06 relaxation, with a search for lower states, in our DFT code, 11 runs (96 to 97 atoms): 445 to 3,509 s each on 8 vCPUs (AMD EPYC, Intel Xeon).", "HSE06 band edges of the host in our DFT code (12 atoms): 14 s on 16 vCPUs (AMD EPYC).", "HSE06 relaxation of the host's own cell in our DFT code (12 atoms): 37 s on 8 vCPUs (Intel Xeon).", "HSE06 band edges of the host in our DFT code (12 atoms): 145 s on 8 vCPUs (Intel Xeon).", "DD-RSH-CAM single point, with a search for lower states, in our DFT code, 2 runs (96 to 97 atoms): 566 to 1,732 s each on 8 vCPUs (AMD EPYC, Intel Xeon).", "DD-RSH-CAM relaxation, with a search for lower states, in our DFT code, 11 runs (96 to 97 atoms): 405 to 16,432 s each on 8 vCPUs (AMD EPYC, Intel Xeon).", "DD-RSH-CAM band edges of the host in our DFT code (12 atoms): 18 s on 16 vCPUs (AMD EPYC).", "DD-RSH-CAM relaxation of the host's own cell in our DFT code (12 atoms): 68 s on 8 vCPUs (AMD EPYC).", "DD-RSH-CAM band edges of the host in our DFT code (12 atoms): 216 s on 8 vCPUs (Intel Xeon).", "HSE06 single point of a reference in our DFT code (29 atoms): 1,838 s on 8 vCPUs (AMD EPYC).", "r²SCAN single point, with a search for lower states, in our DFT code, 7 runs (96 to 97 atoms): 103 to 396 s each on 8 vCPUs (Intel Xeon).", "r²SCAN single point of a reference in our DFT code (29 atoms): 104 s on 8 vCPUs (AMD EPYC)."]}